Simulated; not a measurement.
{"formula": "Mg3Pd2Sn3", "space_group": "Cmcm", "property": "plasma frequency and Fermi velocity", "method": {"name": "r²SCAN", "program": "The DFT code and BoltzTraP2 26.3.1", "known_error": "In our tests on 28 metals, its plasma frequencies missed the measured ones by 13% in the median and were mostly too high, most of all in the magnets Fe and FeSn, at 1.7 and 2.6 times the measured."}, "notes": ["BoltzTraP2 interpolated the bands from 1980 irreducible k-points. The sums over the Fermi surface are at 300 K, without spin–orbit coupling. The plasma frequency is Drude's, unscreened. All electrons are taken to have one mean free path λ, which isn't calculated. Correlations that make electrons heavier are left out.", "The remaining notes are on the crystal's structure and ground state.", "r²SCAN puts grey tin, the reference for Sn, about 0.1 eV per atom too far below white tin, the metal (against the real difference in Mehl et al., arXiv:2010.07168). So a metal's formation energy can be about 0.1 eV too high for each Sn atom, as our fit to measured intermetallics also finds, with a wide scatter. That changes its energy above the hull only where elemental Sn is a competing phase."], "structure": {"cell": {"a": 4.246, "b": 9.844, "c": 16.251}, "sites": [["Mg", "4c", 0, 0.1759, 0.25], ["Mg", "8f", 0, 0.4443, 0.1271], ["Pd", "8f", 0, 0.2689, 0.6164], ["Sn", "4c", 0, 0.8874, 0.25], ["Sn", "8f", 0, 0.1376, 0.035]], "relaxed_in": "r²SCAN", "starting_structure": "a calculated one from the Alexandria database"}, "values": {"plasma_frequency_eV": 4.67, "rms_fermi_velocity_1e5_m_per_s": 6.36, "resistivity_times_mean_free_path_1e-16_ohm_m2": 15.8, "lowest_plasma_frequency_eV": 3.46, "highest_plasma_frequency_eV": 5.4, "resistivity_times_mean_free_path_along_best_axis_1e-16_ohm_m2": 11.8, "resistivity_times_mean_free_path_along_worst_axis_1e-16_ohm_m2": 26.5}, "ground_state": {"method": "r²SCAN", "program": "dft", "energy_above_hull_meV_per_atom": 86, "magnetic_order": "none"}, "notes_on_the_results": {"notes": ["The plasma frequency is 5.40 eV along c, 4.93 along a and 3.46 along b, with a root mean square of 4.67. On their own k-mesh, these sums have 0.44 states per eV and atom at the Fermi level.", "The resistivity times λ is 11.8 × 10⁻¹⁶ Ω m² along c, 14.9 along a and 26.5 along b, with a harmonic mean of 15.8."]}, "run_times": {"this_property": ["r²SCAN single point with band energies, 10 runs (16 atoms, 160 k-points): from 33 s (bands at 60 k-points) to 2.0 min (bands at 320 k-points) on 16 vCPUs, summing to 8.7 min.", "BoltzTraP2, band interpolation and Boltzmann transport, 5 runs (16 atoms, 10 bands): from 6 s (60 irreducible k-points) to 40 s (1,980 irreducible k-points) on 4 vCPUs (AMD EPYC), summing to 78 s.", "Together these used 2.4 vCPU-hours."]}}